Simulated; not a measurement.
{"formula": "SnGe5Te7", "space_group": "Cmc2_1", "property": "Mössbauer parameters", "of": {"nucleus": "119Sn"}, "method": {"name": "r²SCAN+rVV10", "program": "dft", "known_error": "In our tests its isomer shifts missed 27 measured ones by 0.12 mm/s on average, and its splittings were typically a quarter off, and too large for tin(II)."}, "notes": ["The parameters are for atoms at rest. Velocities are for the γ ray of 23.87 keV. The splitting has the sign of eQVzz, for the excited level's tabulated quadrupole moment Q of −132 mb (Stone, IAEA, INDC(NDS)-0833, 2021).", "The isomer shift is against CaSnO₃ or SnO₂, from the density at the nucleus by a straight line that is fitted to the measured shifts of 27 sites. How well it ranks similar crystals hasn't been tested.", "Spin–orbit coupling is left out, which can move the gradients at and beside Sn and Te. In our tests it moved some heavy elements' by next to nothing, and Bi's in Bi₂Se₃ by over half."], "structure": {"cell": {"a": 4.103, "b": 13.884, "c": 25.43}, "sites": [["Sn", "4a", 0, 0.1641, 0], ["Ge", "4a", 0, 0.0001, 0.2676], ["Ge", "4a", 0, 0.2633, 0.3521], ["Ge", "4a", 0, 0.283, 0.6991], ["Ge", "4a", 0, 0.427, 0.1332], ["Ge", "4a", 0, 0.4517, 0.9185], ["Te", "4a", 0, 0.0885, 0.1691], ["Te", "4a", 0, 0.101, 0.8862], ["Te", "4a", 0, 0.1739, 0.4505], ["Te", "4a", 0, 0.1959, 0.6012], ["Te", "4a", 0, 0.3681, 0.8119], ["Te", "4a", 0, 0.3621, 0.2416], ["Te", "4a", 0, 0.4791, 0.5255]], "relaxed_in": "r²SCAN+rVV10", "starting_structure": "a calculated one from the Alexandria database"}, "values": {"sites": {"Sn": {"isomer_shift_mm_per_s": 3.12, "quadrupole_splitting_mm_per_s": -0.65, "Vzz_1e21_V_per_m2": 7.5, "asymmetry": 0.55, "Vzz_axis": "along c"}}}, "ground_state": {"method": "r²SCAN+rVV10", "program": "dft", "energy_above_hull_meV_per_atom": 53, "magnetic_order": "none"}, "notes_on_the_results": {"notes": ["By Löwdin's projections, Sn's valence shell holds 1.80 s and 2.08 p electrons, of which the p orbital along the axis of Vzz holds 0.65 electrons, and the two across it 0.72 each on average. These counts move charge from anions to cations, so they compare only between sites with like neighbours, and to about 0.03 electron. In our tests an imbalance of under 0.2 electron followed the gradient poorly. In a few test crystals an s electron was worth about +3.6 mm/s of shift, and a p electron −0.4."]}, "run_times": {"this_property": ["r²SCAN+rVV10 single point with electric field gradients, 2 runs (26 atoms): 83 s (80 k-points) and 2.1 min (150 k-points) on 16 vCPUs (Intel Xeon).", "r²SCAN+rVV10 single point (26 atoms, 160 k-points): 1.9 min on 16 vCPUs (AMD EPYC).", "Together these used 86 vCPU-minutes."]}}